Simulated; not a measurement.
{"formula": "La4MgRu2", "space_group": "P1", "property": "orbital make-up of the electronic states", "method": {"name": "r²SCAN, with Löwdin's projections of the states", "program": "our DFT code", "known_error": "In our tests on 61 crystals, our DFT code and VASP agreed within 0.05 eV on a centre and 1 point on a share nine times in ten, but another choice of orbitals often changes a share by 10 to 60% of itself, and typically moves a centre by 0.1 eV, or by 0.3 for an early metal's d and 0.7 for a metal's p."}, "notes": ["Our DFT code projects the states on free atoms' orbitals, made orthogonal by Löwdin's method, and our own script averages over energy, so counts and shares are approximate.", "A shell's centre is the mean energy of the middle 80% of its filled states, over all its element's atoms, and its marks are the means around their 10% and 90% points. Its count includes its share of the bonds, so a formally empty shell has one too.", "Energies are from the Fermi level, and states are counted down to −12 eV, or −17 for La 5d. A shell may have gaps between its marks, so its centre is a mean and needn't be a level. Weight in a distant band can pull a mark far out, and the centre too.", "Densities of states are of both spins, and are converged to about 5%, except beside narrow peaks and in dips. Those at the Fermi level are averaged over about 0.1 eV, so beside a steep edge they take in its tail.", "The rest of the states lies in shells that aren't named, such as most elements' outer s, or in no orbital, as between the atoms. Most metals' empty p shells aren't projected on, so their neighbours' counts and shares take in part of that weight.", "The d shell of La is wide enough to take in part of the neighbours' states, so its weight in the filled states and at the Fermi level can be too high.", "The f shell of La is empty in the free atom, so its count is mixed in from other states, and its weight in the filled states and at the Fermi level depends much on the projection."], "caution": "The crystal's structure or ground state is in some doubt; see the notes after the results.", "values": {"filled_shells": {"La 5d": {"electrons_per_atom": 2.2, "centre_eV": -1.66, "lower_mark_eV": -3.1, "upper_mark_eV": -0.3}, "La 4f": {"electrons_per_atom": 0.2, "centre_eV": -1.64, "lower_mark_eV": -2.9, "upper_mark_eV": -0.3}, "Ru 4d": {"electrons_per_atom": 7.4, "centre_eV": -2.09, "lower_mark_eV": -3.0, "upper_mark_eV": -1.0}}, "states_at_the_fermi_level_per_eV_per_atom": 0.69, "mean_states_per_eV_per_atom_in_ranges_from_the_fermi_level": {"−1.5 to 0 eV": 0.91, "−0.3 to 0 eV": 0.72, "0 to 0.3 eV": 0.71, "0 to 1.5 eV": 1.02}, "shares_at_the_fermi_level_percent": {"La 5d": 60, "Ru 4d": 13, "La 4f": 5, "the rest": 22}, "states_at_the_fermi_level_per_eV_per_atom_of_its_element": {"La 5d": 0.73, "La 4f": 0.062, "Ru 4d": 0.31}}, "structure": {"cell": {"a": 6.916, "b": 7.747, "c": 8.298, "alpha": 99.98, "beta": 96.77, "gamma": 104.66}, "sites": [["La", "1a", 0, 0, 0], ["La", "1a", 0.0004, 0.5292, 0.9569], ["La", "1a", 0.1793, 0.4544, 0.4128], ["La", "1a", 0.2158, 0.998, 0.4429], ["La", "1a", 0.5477, 0.7469, 0.1708], ["La", "1a", 0.6327, 0.2872, 0.1891], ["La", "1a", 0.7533, 0.1621, 0.6071], ["La", "1a", 0.7966, 0.6868, 0.573], ["Mg", "1a", 0.3675, 0.3389, 0.8081], ["Mg", "1a", 0.4157, 0.8224, 0.7829], ["Ru", "1a", 0.5094, 0.366, 0.5225], ["Ru", "1a", 0.6911, 0.6397, 0.8808], ["Ru", "1a", 0.8889, 0.0655, 0.3134], ["Ru", "1a", 0.9236, 0.6747, 0.2339]], "relaxed_in": "r²SCAN", "starting_structure": "a calculated one from the Alexandria database"}, "ground_state": {"method": "r²SCAN", "program": "our DFT code", "energy_above_hull_meV_per_atom": 99, "magnetic_order": "none"}, "notes_on_the_results": {"notes": ["Within 1.5 eV of the Fermi level the density of states, per eV and atom and averaged over about 0.1 eV, is highest (1.67) at the lower end of that range. Within 1.5 eV of the Fermi level it is lowest (0.66) at −0.05 eV.", "The remaining notes are on the crystal's structure and ground state.", "Started from a learned potential's guess instead, DFT relaxes the crystal into another form, with space group P1 and 29.45 Å³ per atom, which is 21 meV per atom lower, and which the energy above the hull doesn't count."]}, "run_times": {"this_property": ["Our DFT code, r²SCAN single point with density of states (14 atoms, 150 k-points, 720-point k-mesh for the density of states): 3.2 min on 16 vCPUs (AMD EPYC)."]}}